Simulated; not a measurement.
{"formula": "NaAgRuCl6", "space_group": "P-31c", "property": "band gap", "method": {"name": "HSE06, without phonons or spin–orbit coupling", "program": "dft", "known_error": "In our one test on a magnet of a 4d or 5d metal HSE06's gap was about 2 eV wider than the measured one, and in 44 magnetic insulators of 3d metals it missed by 0.7 eV on average."}, "notes": ["The remaining notes are on the crystal's structure and ground state.", "r²SCAN can choose the wrong magnetic order, or give one to a crystal that really has none."], "caution": "The crystal's structure or ground state is in some doubt; see the notes after the results.", "values": {"band_gap_eV": 1.43, "gap_type": "indirect", "valence_top_at": "Γ", "conduction_bottom_at": "M", "least_direct_gap_eV": 1.46, "least_direct_gap_at": "M"}, "structure": {"cell": {"a": 6.558, "c": 11.309}, "sites": [["Na", "2c", "1/3", "2/3", 0.25], ["Ag", "2b", 0, 0, 0], ["Ru", "2d", "2/3", "1/3", 0.25], ["Cl", "12i", 0.0437, 0.374, 0.629]], "relaxed_in": "r²SCAN", "starting_structure": "a calculated one from the Alexandria database"}, "ground_state": {"method": "r²SCAN", "program": "dft", "energy_above_hull_meV_per_atom": 19, "band_gap_eV": 0.19, "magnetic_order": "antiferromagnetic", "kind_of_order_is_decided_in_this_method": false}, "notes_on_the_results": {"notes": ["The remaining notes are on the crystal's structure and ground state.", "The magnetic order is undecided, since the lowest states are too close to rank with confidence.", "A distortion to a lower symmetry strains the crystal by up to 0.5% and shifts atoms by up to 0.04 Å, which is averaged out in the structure that is given.", "The ground state leaves out spin–orbit coupling, which is strong on Ru, and can change or remove the moments, and with them the order and any gap."]}, "run_times": {"this_property": ["HSE06 single point with band energies (18 atoms, 24 k-points, bands at 3 k-points, spin-polarised): 2.5 min on 16 vCPUs (Intel Xeon)."]}}